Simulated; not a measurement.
{"formula": "C10H8Br2N2Zn", "space_group": "P-1", "property": "refractive index and optical absorption", "method": {"name": "r²SCAN+rVV10 by independent particles, moved to HSE06's gap, without excitons, local fields, phonons or spin–orbit coupling", "program": "dft", "known_error": "In our tests on three crystals of molecules or rare-gas atoms the refractive index was 6 to 9% too high, partly because their relaxed cells are denser than the measured ones."}, "notes": ["Local fields, which are strong in a molecule or a molecular ion, would lower the index most along its bonds, and can halve the birefringence.", "The onsets rest on HSE06's gap, which is too narrow in such crystals, and leave out excitons, which lower a real edge and so take back much of that error, or reverse it. In our two tests, that gap lay 0.3 and 0.4 eV above the measured edge of absorption.", "Coordinates of k are in the reciprocal axes of the conventional cell.", "The remaining notes are on the crystal's structure and ground state.", "In a crystal of molecules, the gap in r²SCAN+rVV10 was typically 35 to 45% narrower than by G₀W₀ in our tests."], "caution": "Some of these results are doubtful; see the notes after them.", "values": {"refractive_index_at_long_wavelengths": 1.85, "electronic_permittivity": 3.44, "refractive_index_at_589_nm": 1.92, "refractive_index_at_589_nm_by_polarisation": {"at 32° from a": 1.66, "at 21° from b": 1.96, "at 50° from c": 2.11}, "birefringence_at_long_wavelengths": 0.373, "birefringence_at_589_nm": 0.449, "abbe_number": 16, "onset_of_direct_absorption_at_1_per_μm_eV": 3.7, "onset_above_band_gap_eV": 0.08, "onset_of_direct_absorption_at_10_per_μm_eV": 3.84, "direct_absorption_at_589_nm_per_μm": 0, "efficiency_of_an_ideal_solar_cell_0.5_μm_thick_by_direct_absorption_percent": 0.6}, "structure": {"cell": {"a": 7.838, "b": 8.866, "c": 9.177, "alpha": 116.08, "beta": 99.03, "gamma": 96.5}, "sites": [["N", "2i", 0.2007, 0.0293, 0.2375], ["N", "2i", 0.2745, 0.8025, 0.9624], ["H", "2i", 0.1008, 0.3756, 0.5286], ["H", "2i", 0.1356, 0.4796, 0.3162], ["H", "2i", 0.1468, 0.0841, 0.4665], ["H", "2i", 0.2072, 0.2863, 0.0554], ["H", "2i", 0.2806, 0.116, 0.8484], ["H", "2i", 0.3416, 0.568, 0.8386], ["H", "2i", 0.3691, 0.8974, 0.6084], ["H", "2i", 0.406, 0.6194, 0.6044], ["Zn", "2i", 0.2248, 0.7796, 0.1651], ["C", "2i", 0.1338, 0.2964, 0.4121], ["C", "2i", 0.1527, 0.3526, 0.2953], ["C", "2i", 0.1594, 0.1332, 0.3785], ["C", "2i", 0.1938, 0.2437, 0.1477], ["C", "2i", 0.2159, 0.0811, 0.1216], ["C", "2i", 0.2608, 0.956, 0.9698], ["C", "2i", 0.2926, 0.9932, 0.8429], ["C", "2i", 0.3269, 0.6864, 0.8348], ["C", "2i", 0.3423, 0.8707, 0.7082], ["C", "2i", 0.3621, 0.7158, 0.705], ["Br", "2i", 0.0472, 0.329, 0.7999], ["Br", "2i", 0.4686, 0.71, 0.2884]], "relaxed_in": "r²SCAN+rVV10", "starting_structure": "a measured one from the Crystallography Open Database"}, "ground_state": {"method": "r²SCAN+rVV10", "program": "dft", "energy_above_hull_meV_per_atom": 195, "magnetic_order": "none"}, "notes_on_the_results": {"notes": ["Every transition is moved up by 0.82 eV, which makes the least direct gap 3.67 eV, as in HSE06. The band gap in HSE06 is 3.62 eV, and without phonons nothing is absorbed between the two.", "The transition across r²SCAN+rVV10's least direct gap, at the zone-boundary point k = (0, 0, 0.5), is weak: its Kane energy 2|p|²/m is 0.07 eV, as a mean over polarisations. That is summed over the 2 transitions within about 0.03 eV of the lowest. The first transition at that point whose mean Kane energy is 1 eV or more lies 0.96 eV higher.", "Some polarisation reaches 1 per μm at 3.67 eV, and at 3.86 eV all of them do, a spread of 0.18 eV. The first polarisation lies nearly perpendicular to the ac plane and the last nearly perpendicular to the bc plane, 78° apart.", "Up to 11 eV, the mean ε₂, smoothed by 0.1 eV, has 5 peaks, of which the lowest in energy and the most prominent are 3.1 at 4.2 eV, 3.0 at 4.7 eV, 3.8 at 6.5 eV and 2.7 at 8.1 eV.", "Spin–orbit coupling, which is left out, narrows the band gap by 0.08 eV, and may move the onsets by as much.", "The remaining notes are on the crystal's structure and ground state.", "Its volume ends 6% smaller than in the measured structure from which it began. The calculation leaves out thermal and zero-point expansion."]}, "run_times": {"this_property": ["HSE06 single point with band energies (46 atoms, 3×3×3 k-mesh, bands at 7 k-points): 46 s on 32 vCPUs (Intel Xeon).", "r²SCAN+rVV10 single point with independent-particle optics (46 atoms, 36 k-points, 209 bands, k·p interpolation between the k-points): 96 s on 16 vCPUs (Intel Xeon).", "r²SCAN+rVV10 single point with independent-particle optics (46 atoms, 36 k-points, 1 k-point for the optics, 69 empty bands): 14 s on 16 vCPUs (AMD EPYC).", "Together these used 54 vCPU-minutes."]}}